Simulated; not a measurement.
{"formula": "TiNbSi", "space_group": "P-62m", "property": "relaxed structure and formation energy", "method": {"name": "r²SCAN", "program": "dft", "known_error": "On alloys and other crystals with few anions or none in our tests, it missed measured formation enthalpies by 0.05 eV per atom and volumes by 1.5% on average. Its competing phases and elements may have used any of our builds. Put on one zero, their energies agreed within 0.13 meV per atom in nine of ten, but about one magnetic run in fifty ended in another state."}, "notes": ["A learned potential took the relaxation's first steps, and DFT finished it. No distortion of lower symmetry was looked for, except any that an order of spins or orbitals brings, so the crystal may be unstable against one.", "The hull is built from a list of measured and predicted phases of these elements, in the same method. Most of those were relaxed by a learned potential and then loosely by DFT, which in a few left the potential's cell as it was.", "In our tests the cohesive energies of 22 transition metals missed by 0.4 eV per atom on average, and a compound carries its elements' errors in proportion.", "The states at the Fermi level are averaged over about 0.1 eV.", "A label such as Si1 counts that element's sites, in the structure's order.", "The formation energy is relative to ω-Ti (lower in r²SCAN than its usual form), bcc Nb and diamond Si.", "Our list of phases has no other structure of this formula, so none was compared."], "values": {"formation_energy_eV_per_atom": -0.721, "energy_above_hull_meV_per_atom": 0, "cohesive_energy_eV_per_atom": 5.98, "band_gap_eV": 0.0, "states_at_fermi_level_per_eV_per_atom": 0.59, "unenhanced_sommerfeld_coefficient_mJ_per_K2_per_mol_of_atoms": 1.4, "density_g_per_cm3": 5.9, "volume_Å3_per_atom": 15.84, "magnetic_order": "none", "dimensions_of_bonding": 3, "is_polar": false, "nearest_neighbours_Å": {"Ti–Si": 2.48, "Nb–Si": 2.71}, "neighbours": {"Ti": "4 Si (2 at 2.48 and 2 at 2.58 Å), 6 Nb (2 at 2.88 and 4 at 3.03 Å) and 2 Ti at 2.98 Å", "Nb": "5 Si (4 at 2.71 and 1 at 2.81 Å), 6 Ti (2 at 2.88 and 4 at 3.03 Å) and 6 Nb (4 at 3.55 and 2 at 3.56 Å)", "Si1": "6 Ti at 2.48 Å and 3 Nb at 2.81 Å", "Si2": "3 Ti at 2.58 Å and 6 Nb at 2.71 Å"}, "shortest_distances_of_other_pairs_Å": {"Si–Si": 3.56}, "lowest_mixture_of_other_formulas": [{"formula": "TiNb4Si3", "space_group": "I4/mcm", "share_of_atoms": 0.533, "formation_energy_eV_per_atom": -0.801, "structure_is_from": "our own calculations"}, {"formula": "Ti2Si", "space_group": "I4/mcm", "share_of_atoms": 0.4, "formation_energy_eV_per_atom": -0.714, "structure_is_by_analogy": true}, {"formula": "Nb", "share_of_atoms": 0.067}], "energy_above_that_mixture_meV_per_atom": -8}, "structure": {"cell": {"a": 6.799, "c": 3.561}, "sites": [["Ti", "3f", 0.253, 0, 0], ["Nb", "3g", 0.5861, 0, 0.5], ["Si", "1b", 0, 0, 0.5], ["Si", "2c", "1/3", "2/3", 0]], "relaxed_in": "r²SCAN", "before_relaxation": {"source": "a calculated one from the Open Quantum Materials Database", "space_group": "P-62m", "cell": {"a": 6.817, "c": 3.563}, "sites": [["Ti", "3f", 0.2535, 0, 0], ["Nb", "3g", 0.5861, 0, 0.5], ["Si", "1b", 0, 0, 0.5], ["Si", "2c", "1/3", "2/3", 0]]}}, "notes_on_the_results": {"notes": ["The relaxed crystal is itself among the listed phases, one from OQMD.", "No lower state came from starting with parallel or opposed spins."]}, "run_times": {"relaxation_and_ground_state": ["The learned potential PET-MAD, first guess at the structure, which DFT may not use (9 atoms): 12 s on 4 vCPUs (AMD EPYC).", "r²SCAN single point, 9 runs: from 10 s (9 atoms, 360 k-points, light settings) to 32 s (18 atoms, 135 k-points, spin-polarised, light settings) on 4 vCPUs (AMD EPYC), summing to 2.8 min.", "r²SCAN single point, 3 runs (18 atoms, 180 k-points, spin-polarised, light settings): 25 to 29 s each on 16 vCPUs (AMD EPYC), summing to 80 s.", "r²SCAN relaxation (9 atoms, 396 k-points, 7 steps): 27 s on 4 vCPUs (AMD EPYC).", "r²SCAN single point with band energies (9 atoms, 396 k-points, bands at 148 k-points): 25 s on 4 vCPUs (AMD EPYC).", "Together these used 37 vCPU-minutes."]}}